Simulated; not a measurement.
{"formula": "YZrTe4", "space_group": "P2/m", "property": "plasma frequency and Fermi velocity", "method": {"name": "r²SCAN+rVV10", "program": "The DFT code and BoltzTraP2 26.3.1", "known_error": "In our tests on 28 metals, its plasma frequencies missed the measured ones by 13% in the median and were mostly too high, most of all in the magnets Fe and FeSn, at 1.7 and 2.6 times the measured."}, "notes": ["BoltzTraP2 interpolated the bands from 287 irreducible k-points. The sums over the Fermi surface are at 300 K, without spin–orbit coupling. The plasma frequency is Drude's, unscreened. All electrons are taken to have one mean free path λ, which isn't calculated. Correlations that make electrons heavier are left out."], "values": {"plasma_frequency_eV": 2.98, "rms_fermi_velocity_1e5_m_per_s": 5.2, "resistivity_times_mean_free_path_1e-16_ohm_m2": 30.8, "lowest_plasma_frequency_eV": 2.44, "highest_plasma_frequency_eV": 3.31, "resistivity_times_mean_free_path_along_best_axis_1e-16_ohm_m2": 25.4, "resistivity_times_mean_free_path_along_worst_axis_1e-16_ohm_m2": 42.8}, "structure": {"cell": {"a": 6.653, "b": 4.089, "c": 7.203, "beta": 90.23}, "sites": [["Y", "1a", 0, 0, 0], ["Zr", "1f", 0, 0.5, 0.5], ["Te", "2m", 0.2634, 0, 0.3462], ["Te", "2n", 0.2707, 0.5, 0.8169]], "relaxed_in": "r²SCAN+rVV10", "starting_structure": "a calculated one from the Alexandria database"}, "ground_state": {"method": "r²SCAN+rVV10", "program": "dft", "energy_above_hull_meV_per_atom": 109, "magnetic_order": "none"}, "notes_on_the_results": {"notes": ["The plasma frequency is 3.31 eV along b, 3.11 at 13° from the normal to the ab plane and 2.44 at 13° from a, with a root mean square of 2.98. On their own k-mesh, these sums have 0.41 states per eV and atom at the Fermi level.", "The resistivity times λ is 25.4 × 10⁻¹⁶ Ω m² along b, 28.8 at 10° from the normal to the ab plane and 42.8 at 10° from a, with a harmonic mean of 30.8."]}, "run_times": {"this_property": ["r²SCAN+rVV10 single point with band energies, 3 runs (6 atoms, 216 k-points): from 7 s (bands at 117 k-points) to 16 s (bands at 320 k-points) on 16 vCPUs, summing to 30 s.", "BoltzTraP2, band interpolation and Boltzmann transport, 2 runs (6 atoms, 5 bands): 4 s (117 irreducible k-points) and 5 s (287 irreducible k-points) on 4 vCPUs (AMD EPYC).", "Together these used 8.6 vCPU-minutes."]}}